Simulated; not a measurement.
{"formula": "Na2RhH2F8", "space_group": "C2/m", "property": "refractive index and optical absorption", "method": {"name": "r²SCAN by independent particles, moved to HSE06's gap, without excitons, local fields, phonons or spin–orbit coupling", "program": "dft", "known_error": "We have no test on magnets, and in our tests on 54 other crystals with direct gaps over 1.2 eV, it missed the refractive index measured below the gap by 3% on average."}, "notes": ["The onsets share the error of HSE06's gap. In our one test on a magnet of a 4d or 5d metal HSE06's gap was about 2 eV wider than the measured one, and in 44 magnetic insulators of 3d metals it missed by 0.7 eV on average.", "Coordinates of k are in the reciprocal axes of the conventional cell.", "The remaining notes are on the crystal's structure and ground state.", "r²SCAN can choose the wrong magnetic order, or give one to a crystal that really has none."], "caution": "Some of these results are doubtful; see the notes after them.", "values": {"refractive_index_at_long_wavelengths": 1.55, "electronic_permittivity": 2.41, "refractive_index_at_589_nm": 1.58, "refractive_index_at_589_nm_by_polarisation": {"at 32° from a": 1.54, "along b": 1.6, "at 57° from c": 1.6}, "birefringence_at_long_wavelengths": 0.043, "birefringence_at_589_nm": 0.056, "abbe_number": null, "onset_of_direct_absorption_at_1_per_μm_eV": 2.58, "onset_above_band_gap_eV": 0.08, "onset_of_direct_absorption_at_10_per_μm_eV": 4.95, "direct_absorption_at_589_nm_per_μm": 0, "efficiency_of_an_ideal_solar_cell_0.5_μm_thick_by_direct_absorption_percent": 3.4}, "structure": {"cell": {"a": 7.382, "b": 7.987, "c": 5.441, "beta": 114.49}, "sites": [["Na", "4g", 0, 0.2633, 0], ["Rh", "2c", 0, 0, 0.5], ["H", "4i", 0.351, 0, 0.2787], ["F", "4i", 0.1438, 0, 0.2669], ["F", "4i", 0.4645, 0, 0.2341], ["F", "8j", 0.1642, 0.1681, 0.7329]], "relaxed_in": "r²SCAN", "starting_structure": "a guess, made by putting other elements into another crystal's structure, and relaxing or resizing it with learned potentials"}, "ground_state": {"method": "r²SCAN", "program": "dft", "energy_above_hull_meV_per_atom": 0, "magnetic_order": "ferromagnetic", "kind_of_order_is_decided_in_this_method": false}, "notes_on_the_results": {"notes": ["Every transition is moved up by 1.82 eV, which makes the least direct gap 2.49 eV, as in HSE06. That is also its band gap.", "The transition across r²SCAN's least direct gap, at the zone-boundary point k = (0, 1, 0), is forbidden or nearly so: its Kane energy 2|p|²/m is under 0.01 eV. No transition at that point up to 3.0 eV higher has a mean Kane energy of 1 eV.", "Some polarisation reaches 1 per μm at 2.56 eV, and at 2.68 eV all of them do, a spread of 0.12 eV. The first polarisation lies along b and the last at 4° from c, 90° apart.", "Up to 9 eV, the mean ε₂, smoothed by 0.1 eV, has peaks of 2.7 at 5.2 eV and 3.0 at 7.9 eV.", "The mean index rises by 0.0583 from 656 to 486 nm, for an Abbe number of 9.9, which doesn't count, since the crystal absorbs at or near those wavelengths.", "Sunlight (AM1.5G) offers 6.3 mA/cm² above the band gap of 2.49 eV, of which a film 500 nm thick on a mirror, with no reflection at its front, absorbs 1.7. With only the radiative loss of a perfect absorber with that gap, a film's efficiency would be 3.4%. That is as uncertain as the absorption near the edge.", "The shift exceeds the gap that it corrects, so the strength of the absorption near the edge is uncertain. Where that absorption is strong, the index is uncertain too, even at long wavelengths. In a magnet one shift for all transitions is crude, and those within an ion's own shell, which colour many such crystals, are missing.", "The remaining notes are on the crystal's structure and ground state.", "The magnetic order is undecided, since the lowest states are too close to rank with confidence.", "The gap depends on the order: in r²SCAN and on the same k-points, another state, with opposed spins and no net moment, has a gap that is 0.07 eV wider.", "Without a U, the gap in r²SCAN of a compound with moments on an open d shell can be several times too narrow.", "The ground state leaves out spin–orbit coupling, which is strong on Rh, and can change or remove the moments, and with them the order and any gap."]}, "run_times": {"this_property": ["HSE06 single point with band energies (13 atoms, 48 k-points, bands at 4 k-points, spin-polarised): 28 s on 16 vCPUs (AMD EPYC).", "r²SCAN single point with independent-particle optics (13 atoms, 294 k-points, 87 bands, k·p interpolation between the k-points, spin-polarised): 30 s on 16 vCPUs (AMD EPYC).", "r²SCAN single point with independent-particle optics (13 atoms, 294 k-points, 1 k-point for the optics, 22 empty bands, spin-polarised): 27 s on 16 vCPUs (AMD EPYC).", "Together these used 23 vCPU-minutes."]}}